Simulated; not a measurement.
{"formula": "Rh2S2IBr", "space_group": "Cm", "property": "one free layer's structure and bands, and the energy to peel it off the crystal", "method": {"name": "r²SCAN+rVV10", "program": "dft", "known_error": "In our tests its exfoliation energies lay within the wide scatter of measurements for three crystals and 35% under the one measurement for a fourth, the gaps of 11 monolayers were on average a fifth narrower than tunnelling spectra give on a substrate (which itself narrows them), and the ionisation energies of three dichalcogenides were within 0.15 eV of the usual values on a substrate, so that with the narrow gaps their affinities came out 0.4 to 0.6 eV too large, while wide-gap BN's ionisation energy was 1.5 eV too small."}, "notes": ["A layer's two faces differ, and the crystal's layers all point one way, so the free layer's energy includes that of the field across it, which the crystal lacks.", "X lies along the layer's a, and Y along its b.", "Here k is in the reciprocal vectors of the layer's cell.", "The layer is polar, so its ionisation energies and affinities are for its lower face and then its upper one, by the heights in its structure.", "The layer's values leave out spin–orbit coupling, which can narrow a gap by several tenths of an eV, and move its edges, where they have I states.", "The shortest contact between the crystal's layers is S–I.", "The layer was relaxed with about 14 Å of vacuum between its images, keeping its symmetry, and wasn't tested for distortions or unstable vibrations. Its cell is converged to about 0.3% by its stress, with any steps made between relaxations in fixed cells.", "The space group and the ground state are the bulk crystal's, as are the sizes of the errors in the later notes, though their warnings about the method hold for the layer too.", "The remaining notes are on the crystal's structure and ground state.", "With spin–orbit coupling a gap in r²SCAN+rVV10 is usually too narrow, so it needn't be nearer the real one than the gap without."], "caution": "Some of these results are doubtful; see the notes after them.", "values": {"exfoliation_energy_meV_per_Å2": 17.9, "exfoliation_energy_meV_per_atom": 68, "layer_band_gap_eV": 1.19, "layer_gap_is_direct": null, "layer_least_direct_gap_eV": 1.26, "layer_least_direct_gap_at": "a point near k = (0.06, 0.5)", "layer_ionisation_energy_eV": [5.92, 5.41], "layer_electron_affinity_eV": [4.73, 4.22], "layer_step_in_vacuum_level_eV": 0.51, "layer_magnetic_order": "none", "layer_thickness_between_outermost_nuclei_Å": 3.13, "layer_strain_when_freed_percent": {"least": -0.4, "greatest": -0.3}, "layer_spacing_in_the_crystal_Å": 5.99, "shortest_contact_between_layers_Å": 3.7}, "structure": {"free_layer": {"layer_group_in_its_standard_setting": "pm11", "cell": {"a": 3.517, "b": 6.407, "gamma": 90.0}, "columns": ["element", "x", "y", "height_Å"], "atoms": [["Rh", 0.5, 0.5574, -0.135], ["Rh", 0.0, 0.0983, -0.061], ["S", 0.0, 0.4033, -1.309], ["S", 0.5, 0.254, 1.055], ["I", 0.0, 0.7529, 1.563], ["Br", 0.5, 0.9037, -1.563]], "relaxed_in": "r²SCAN+rVV10"}, "bulk_crystal": {"cell": {"a": 13.778, "b": 3.531, "c": 6.424, "beta": 119.65}, "sites": [["Rh", "2a", 0, 0, 0], ["Rh", "2a", 0.4955, 0, 0.4541], ["S", "2a", 0.5935, 0, 0.2535], ["S", "2a", 0.8975, 0, 0.1983], ["I", "2a", 0.134, 0, 0.7981], ["Br", "2a", 0.375, 0, 0.6707]], "relaxed_in": "r²SCAN+rVV10", "starting_structure": "a calculated one from the Open Quantum Materials Database"}}, "ground_state": {"method": "r²SCAN+rVV10", "program": "dft", "energy_above_hull_meV_per_atom": 65, "magnetic_order": "none"}, "notes_on_the_results": {"notes": ["The layer's gap comes out indirect, with its valence top at a point near k = (0.1, 0.47) and its conduction bottom at Y, but by under 0.1 eV, too little for the method to settle.", "The layer's gap in HSE06 isn't given, since that is set up only for a layer with a gap of its own whose two faces' vacuum levels differ by under 0.5 eV.", "In the DFT code's r²SCAN+rVV10, with no dipole correction, the layer's gap is 1.07 eV with spin–orbit coupling and 1.19 eV without. Without the dipole correction, the field of the layer's images can move both these results, so neither can be set against the 1.19 eV that it has with that correction.", "The gap with spin–orbit coupling isn't given as a value, since its run lacks a dipole correction.", "The remaining notes are on the crystal's structure and ground state.", "In our tests on compounds of Rh, Ir, Pd, Pt or Au with oxygen or a halogen, so narrow a gap in r²SCAN+rVV10 was typically 45 to 65% narrower than HSE06's, which may itself be too wide."]}, "run_times": {"this_property": ["r²SCAN+rVV10 single point, 10 runs (6 atoms): from 11 s (28 k-points, cell with vacuum) to 42 s (315 k-points) on 4 vCPUs (Intel Xeon), summing to 5.2 min.", "r²SCAN+rVV10 single point (6 atoms, 315 k-points): 6 s on 16 vCPUs (AMD EPYC).", "r²SCAN+rVV10 relaxation in a fixed cell, 4 runs (6 atoms, 45 k-points, cell with vacuum): from 4 s (5 steps) to 15 s (6 steps) on 16 vCPUs, summing to 35 s.", "r²SCAN+rVV10 single point with band energies, 2 runs (6 atoms, bands at 69 k-points, cell with vacuum): 12 s (24 k-points) and 18 s (28 k-points) on 16 vCPUs (Intel Xeon).", "r²SCAN+rVV10 single point with band energies, 2 runs (6 atoms, bands at 52 k-points, cell with vacuum): 36 s (28 k-points) and 37 s (24 k-points) on 4 vCPUs (Intel Xeon).", "r²SCAN+rVV10+SOC single point with band energies, 2 runs (6 atoms, 16 k-points, cell with vacuum): 12 s (bands at 15 k-points) and 13 s (with a search for the band edges over many further k-points) on 16 vCPUs (Intel Xeon).", "Together these used 51 vCPU-minutes."]}}